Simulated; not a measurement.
{"formula": "MgTiSn(PO4)3", "space_group": "R3c", "property": "Bader charges", "method": {"name": "r²SCAN+U (U = 1.4 eV on Ti), with Bader's analysis of the density", "program": "our DFT code", "known_error": "In our tests on over 100 crystals, our DFT code's and VASP's mean charges of an element differed by 0.01 e in the median, and by about 0.3 e at most, in perchlorates, where our DFT code's match a calculation with all the electrons."}, "notes": ["Sites are numbered by element in the order of the structure's list, and are given only where an element's atoms differ by 0.05 e or more.", "A Bader charge is not an oxidation state: in a salt it's usually smaller, and in an alloy it also counts how the atoms share the space.", "Our own script averages the atoms' charges, and gives any maximum of the density on a bond between two like atoms of a non-metal or metalloid to those atoms.", "The values leave out spin–orbit coupling.", "The remaining notes are on the crystal's structure and ground state.", "r²SCAN+U can choose the wrong magnetic order, or give one to a crystal that really has none.", "A U can give moments to a compound with one d electron that really has none, as it does the metal SrVO₃, and VO₂, whose ions really pair."], "caution": "The crystal's structure or ground state is in some doubt; see the notes after the results.", "values": {"mean_charges_e": {"Mg": 1.8, "Ti": 2.16, "Sn": 2.75, "P": 3.91, "O": -1.54}, "charges_of_unlike_sites_e": {"O1": -1.53, "O2": -1.51, "O3": -1.53, "O4": -1.57}, "mean_basin_volumes_Å3": {"Mg": 5.4, "Ti": 8.1, "Sn": 9.6, "P": 2.8, "O": 15.9}}, "structure": {"cell": {"a": 8.684, "c": 20.731}, "sites": [["Mg", "6a", 0, 0, -0.0003], ["Ti", "6a", 0, 0, 0.1394], ["Sn", "6a", 0, 0, 0.3516], ["P", "18b", -0.0012, 0.2975, 0.2446], ["O", "18b", 0.013, 0.1789, 0.9208], ["O", "18b", 0.1304, 0.4647, 0.9732], ["O", "18b", 0.1409, 0.4605, 0.8517], ["O", "18b", 0.1637, 0.4832, 0.2374]], "relaxed_in": "r²SCAN+U (U = 1.4 eV on Ti)", "starting_structure": "a calculated one from the Materials Project"}, "ground_state": {"method": "r²SCAN+U", "program": "our DFT code", "energy_above_hull_meV_per_atom": 39, "magnetic_order": "ferromagnetic", "kind_of_order_is_decided_in_this_method": false}, "notes_on_the_results": {"notes": ["The remaining notes are on the crystal's structure and ground state.", "The magnetic order is undecided, since the lowest states are too close to rank with confidence."]}, "run_times": {"this_property": ["Our DFT code, r²SCAN+U single point with Bader charges (36 atoms, 128 k-points, spin-polarised): 87 s on 16 vCPUs (AMD EPYC)."]}}